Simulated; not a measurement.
{"formula": "Ba3Ta2Se9", "space_group": "P2_1/c", "property": "relaxed structure and ground state", "method": {"name": "revPBE+D3", "program": "dft", "in_general": "The crystal is relaxed with density functional theory in a plane-wave PAW code, using revPBE+D3, with spin. That is revPBE, a GGA functional, with the D3(BJ) correction for dispersion forces. DFT starts from a learned potential's guess (PET-MAD or PET-OMat) where that lies near the starting structure, and from the starting structure too where the guess goes far. A few collinear magnetic orders are tried wherever a moment survives, and the relaxation keeps the starting symmetry unless such an order lowers it. All this is at 0 K, for perfectly ordered crystals, without zero-point energy, spin–orbit coupling or a Hubbard U."}, "values": {"volume_Å3_per_atom": 27.35, "density_g_per_cm3": 6.44, "formation_energy_eV_per_atom": -1.283, "band_gap_eV": 1.1, "least_direct_gap_eV": 1.1, "magnetic_order": "none"}, "structure": {"cell": {"a": 7.262, "b": 12.211, "c": 17.417, "beta": 97.47}, "sites": [["Ba", "4e", 0.2412, 0.0867, 0.0821], ["Ba", "4e", 0.2491, 0.0716, 0.4197], ["Ba", "4e", 0.2503, 0.7425, 0.7481], ["Ta", "4e", 0.2175, 0.0586, 0.85], ["Ta", "4e", 0.2774, 0.0634, 0.6527], ["Se", "4e", 0.0036, 0.0263, 0.253], ["Se", "4e", 0.0093, 0.6535, 0.5814], ["Se", "4e", 0.0098, 0.1943, 0.616], ["Se", "4e", 0.1958, 0.5892, 0.0667], ["Se", "4e", 0.2495, 0.2294, 0.7543], ["Se", "4e", 0.3138, 0.586, 0.44], ["Se", "4e", 0.4717, 0.2046, 0.8829], ["Se", "4e", 0.4999, 0.5203, 0.2578], ["Se", "4e", 0.4987, 0.1593, 0.5822]], "relaxed_in": "revPBE+D3", "starting_structure": "a measured one from the Crystallography Open Database", "before_relaxation": {"space_group": "P2_1/c", "cell": {"a": 7.358, "b": 12.374, "c": 17.593, "beta": 97.36}, "sites": [["Ba", "4e", 0.2377, 0.0887, 0.084], ["Ba", "4e", 0.2449, 0.0703, 0.4203], ["Ba", "4e", 0.246, 0.7416, 0.7472], ["Ta", "4e", 0.2196, 0.0565, 0.8505], ["Ta", "4e", 0.2747, 0.0656, 0.6539], ["Se", "4e", 0.0017, 0.025, 0.2511], ["Se", "4e", 0.0022, 0.6521, 0.582], ["Se", "4e", 0.0106, 0.1902, 0.6153], ["Se", "4e", 0.2022, 0.5868, 0.0711], ["Se", "4e", 0.256, 0.2295, 0.7588], ["Se", "4e", 0.3127, 0.5838, 0.4398], ["Se", "4e", 0.4675, 0.2045, 0.8821], ["Se", "4e", 0.4916, 0.5177, 0.2596], ["Se", "4e", 0.4952, 0.1578, 0.585]]}}, "measured": ["Measured at an unlisted temperature: a = 7.358 Å, b = 12.374 Å, c = 17.593 Å and β = 97.36° (Chung and Lee, Inorganic Chemistry, 2013; COD 4337480). The relaxed volume is 3.6% smaller. In the measured cell, the relaxed fractional coordinates put every atom within 0.09 Å of its measured place. One Se atom's nearest Se in the measured crystal lies at 2.95 Å, and in the relaxed one those two lie 2.82 Å apart. Either the calculation or the measurement may be at fault, since published coordinates are often much less sure than the cell."], "notes_on_the_results": {"notes": ["Relaxed Ba₃Ta₂Se₉: space group P2_1/c, 56 atoms in the primitive cell, 27.35 Å³ per atom, 6.44 g/cm³", "Neighbours: Ba1 has 10 Se at 3.25 to 4.00 Å [1 more Se at 4.13 Å]. Ba2 has 11 Se at 3.25 to 4.01 Å [1 more Se at 4.30 Å]. Ba3 has 12 Se at 3.27 to 3.92 Å [distorted BaSe₁₂ anticuboctahedron]. Ta1 and Ta2 have 6 Se at 2.40 to 2.99 Å [TaSe₆ octahedron, uneven bonds, angles 59 to 106°]. Se1 and Se8 have 2 Ta (1 at 2.47 to 2.50 and 1 at 2.93 to 2.99 Å) and 4 Ba at 3.25 to 3.84 Å. Se2 has 1 Ta at 2.45 Å and 4 Ba (3 at 3.28 to 3.38 and 1 at 3.85 Å). Se3 has 1 Ta at 2.53 Å, 1 Se at 2.82 Å (Ta–Se–Se 61°) and 3 Ba (1 at 3.25, 1 at 3.27 and 1 at 3.76 Å). Se4 and Se6 have 1 Ta at 2.40 to 2.42 Å and 4 Ba (2 at 3.28 to 3.34 and 2 at 3.75 to 4.01 Å). Se5 has 2 Se at 2.60 and 2.82 Å, 2 Ta at 2.70 and 2.72 Å and 4 Ba at 3.63 to 3.77 Å. Se7 has 1 Ta at 2.58 Å, 1 Se at 2.60 Å (Ta–Se–Se 63°) and 2 Ba at 3.27 and 3.28 Å. Se9 has 1 Ta at 2.44 Å and 4 Ba at 3.33 to 3.62 Å. The shortest Ta–Ta distance is 3.52 Å.", "DFT ends in this structure both from the starting structure and from a learned potential's guess.", "Formation energy: −1.283 eV per atom, from bcc Ba (space group Im-3m), bcc Ta (space group Im-3m) and trigonal Se (space group P3_121).", "Magnetism: no moments survive from a start with parallel spins.", "Band gap (revPBE+D3): 1.10 eV, direct, at Γ."]}, "run_times": {"this_calculation": ["The learned potential PET-MAD, first guess at the structure, which DFT may not use (56 atoms): 14 s on 4 vCPUs (AMD EPYC).", "revPBE+D3 single point, 2 runs (56 atoms, 6 k-points, spin-polarised): 41 to 43 s each on 16 vCPUs (Intel Xeon).", "revPBE+D3 relaxation, 4 runs (56 atoms): from 78 s (30 k-points, 2 steps) to 2.6 min (6 k-points, 9 steps) on 16 vCPUs (Intel Xeon), summing to 6.8 min.", "revPBE+D3 single point with band energies, 3 runs (56 atoms, 8 k-points): from 25 s (bands at 11 k-points) to 59 s (bands at 33 k-points) on 16 vCPUs (AMD EPYC), summing to 2.0 min.", "s-dftd3, D3 dispersion energies at several volumes (56 atoms): 1 s on 4 vCPUs (AMD EPYC).", "Together these used 2.7 vCPU-hours."]}}